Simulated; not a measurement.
{"formula": "Ca2FeIr3Si4", "space_group": "P-4m2", "property": "plasma frequency and Fermi velocity", "method": {"name": "r²SCAN", "program": "The DFT code and BoltzTraP2 26.3.1", "known_error": "In our tests on 28 metals, its plasma frequencies missed the measured ones by 13% in the median and were mostly too high, most of all in the magnets Fe and FeSn, at 1.7 and 2.6 times the measured."}, "notes": ["BoltzTraP2 interpolated the bands from 300 irreducible k-points. The sums over the Fermi surface are at 300 K, without spin–orbit coupling, averaged over magnetic domains. The plasma frequency is Drude's, unscreened. All electrons are taken to have one mean free path λ, which isn't calculated. Correlations that make electrons heavier are left out.", "These are the figures of the magnetic order that is given, and can change much with that order.", "The remaining notes are on the crystal's structure and ground state.", "r²SCAN puts the magnetic metals Cr, Fe and Co too low in energy beside many of their compounds, so one that has been made can seem unstable, most of all where that element is among its competing phases.", "r²SCAN can give a metal moments that are too large, or that the real one lacks, and can choose the wrong order."], "caution": "The crystal's structure or ground state is in some doubt; see the notes after the results.", "values": {"plasma_frequency_eV": 2.99, "rms_fermi_velocity_1e5_m_per_s": 3.3, "resistivity_times_mean_free_path_1e-16_ohm_m2": 19.5, "lowest_plasma_frequency_eV": 1.52, "highest_plasma_frequency_eV": 3.5, "resistivity_times_mean_free_path_along_best_axis_1e-16_ohm_m2": 14.5, "resistivity_times_mean_free_path_along_worst_axis_1e-16_ohm_m2": 60.8}, "structure": {"cell": {"a": 4.076, "c": 9.97}, "sites": [["Ca", "2g", 0, 0.5, 0.2486], ["Fe", "1a", 0, 0, 0], ["Ir", "1b", 0.5, 0.5, 0], ["Ir", "2g", 0, 0.5, 0.6285], ["Si", "1c", 0.5, 0.5, 0.5], ["Si", "1d", 0, 0, 0.5], ["Si", "2g", 0, 0.5, 0.8756]], "relaxed_in": "r²SCAN", "starting_structure": "a calculated one from the Alexandria database"}, "ground_state": {"method": "r²SCAN", "program": "dft", "energy_above_hull_meV_per_atom": 81, "magnetic_order": "antiferromagnetic"}, "notes_on_the_results": {"notes": ["The plasma frequency is 3.50 eV in the ab plane and 1.52 along c, with a root mean square of 2.99. On their own k-mesh, these sums have 0.52 states per eV and atom at the Fermi level.", "The resistivity times λ is 14.5 × 10⁻¹⁶ Ω m² in the ab plane and 60.8 along c, with a harmonic mean of 19.5.", "The remaining notes are on the crystal's structure and ground state.", "In its magnetic order, a distortion strains the crystal by up to 0.6% and shifts atoms by up to 0.02 Å, which is averaged out in the structure that is given."]}, "run_times": {"this_property": ["r²SCAN single point with band energies, 5 runs (20 atoms, 280 k-points, spin-polarised): from 99 s (bands at 126 k-points) to 3.8 min (bands at 320 k-points) on 16 vCPUs (AMD EPYC), summing to 13 min.", "BoltzTraP2, band interpolation and Boltzmann transport, 3 runs (20 atoms, 26 bands): from 4 s (54 irreducible k-points) to 7 s (300 irreducible k-points) on 4 vCPUs (AMD EPYC), summing to 16 s.", "Together these used 3.5 vCPU-hours."]}}